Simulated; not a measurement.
{"formula": "Rh2GaAl", "space_group": "P4/mmm", "property": "orbital make-up of the electronic states", "method": {"name": "r²SCAN, with Löwdin's projections of the states", "program": "our DFT code", "known_error": "In our tests on 61 crystals, our DFT code and VASP agreed within 0.05 eV on a centre and 1 point on a share nine times in ten, but another choice of orbitals often changes a share by 10 to 60% of itself, and typically moves a centre by 0.1 eV, or by 0.3 for an early metal's d and 0.7 for a metal's p."}, "notes": ["Our DFT code projects the states on free atoms' orbitals, made orthogonal by Löwdin's method, and our own script averages over energy, so counts and shares are approximate.", "A shell's centre is the mean energy of the middle 80% of its filled states, over all its element's atoms, and its marks are the means around their 10% and 90% points. Its count includes its share of the bonds, so a formally empty shell has one too.", "Energies are from the Fermi level, and states are counted down to −12 eV, or −17 for Ga 4s, Ga 4p and Al 3p. A shell may have gaps between its marks, so its centre is a mean and needn't be a level. Weight in a distant band can pull a mark far out, and the centre too.", "Densities of states are of both spins, and are converged to about 5%, except beside narrow peaks and in dips. Those at the Fermi level are averaged over about 0.1 eV, so beside a steep edge they take in its tail.", "The rest of the states lies in shells that aren't named, such as most elements' outer s, or in no orbital, as between the atoms. Most metals' empty p shells aren't projected on, so their neighbours' counts and shares take in part of that weight."], "structure": {"cell": {"a": 4.225, "c": 2.992}, "sites": [["Rh", "2e", 0, 0.5, 0.5], ["Ga", "1a", 0, 0, 0], ["Al", "1c", 0.5, 0.5, 0]], "relaxed_in": "r²SCAN", "starting_structure": "a calculated one from the Alexandria database"}, "values": {"filled_shells": {"Rh 4d": {"electrons_per_atom": 8.5, "centre_eV": -3.5, "lower_mark_eV": -6.0, "upper_mark_eV": -1.8}, "Ga 4s": {"electrons_per_atom": 0.9, "centre_eV": -8.58, "lower_mark_eV": -10.5, "upper_mark_eV": -5.8}, "Ga 4p": {"electrons_per_atom": 2.1, "centre_eV": -5.0, "lower_mark_eV": -8.5, "upper_mark_eV": -1.9}, "Al 3p": {"electrons_per_atom": 2.0, "centre_eV": -5.0, "lower_mark_eV": -8.9, "upper_mark_eV": -1.9}}, "states_at_the_fermi_level_per_eV_per_atom": 0.27, "mean_states_per_eV_per_atom_in_ranges_from_the_fermi_level": {"−1.5 to 0 eV": 0.2, "−0.3 to 0 eV": 0.2, "0 to 0.3 eV": 0.56, "0 to 1.5 eV": 0.44}, "shares_at_the_fermi_level_percent": {"Rh 4d": 65, "Ga 4p": 14, "Al 3p": 13, "Ga 4s": 1, "the rest": 6}, "states_at_the_fermi_level_per_eV_per_atom_of_its_element": {"Rh 4d": 0.35, "Ga 4s": 0.007, "Ga 4p": 0.15, "Al 3p": 0.14}}, "ground_state": {"method": "r²SCAN", "program": "our DFT code", "energy_above_hull_meV_per_atom": 2, "magnetic_order": "none"}, "notes_on_the_results": {"notes": ["Within 1.5 eV of the Fermi level the density of states, per eV and atom and averaged over about 0.1 eV, is highest (0.77) at +0.25 eV. It stays above half of that from +0.08 to +0.93 eV. Within 1.5 eV of the Fermi level it is lowest (0.15) at −0.50 eV."]}, "run_times": {"this_property": ["Our DFT code, r²SCAN single point with density of states (4 atoms, 972 k-points, 5,632-point k-mesh for the density of states): 30 s on 4 vCPUs (Intel Xeon)."]}}